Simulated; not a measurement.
{"fragment": "Ti(N(CH3)2)3Cp", "formula": "TiC11H23N3", "covered_by": "N(CH3)2*, 6 in the cell, or 3.3 a nm²", "abbreviations": {"Cp": "cyclopentadienyl, C5H5"}, "face": "C54-TiSi₂(111)", "about": "Part of a network of reactions for the thermal atomic layer deposition of TiSi2 on itself. The slab was cut from the crystal at rev-vdW-DF2's lattice (a = 4.805, b = 8.267, c = 8.541 Å), and is 6.9 Å thick, with its lowest 42% of atoms held and Si outermost. In rev-vdW-DF2 it had the lowest surface energy of 26 endings of 9 low-index faces that aren't polar, each in its smallest cell, at chemical potentials midway between those of the film's equilibria with its two neighbouring solids. In rev-vdW-DF2's tests of this slab with Cl, CO and an adatom, a finer k-mesh than the energies' moved an energy of adsorption by up to 0.01 eV (1.1%), a wider cell (where the site was the same) by 0.006 eV (0.5%), and more held layers by 0.04 eV (3.5%), where the percentages are of those energies' mean size. The film is taken to be this form of the crystal, though it may grow in another, or be amorphous.", "method": "Plane-wave PAW DFT in our DFT code. rev-vdW-DF2 made the structures and vibrations, from starts that learned potentials proposed, and r²SCAN+rVV10, optB88-vdW and RPBE are single points on those structures. optB88-vdW is close kin to rev-vdW-DF2, so their agreement shows little. RPBE has no dispersion, so it binds large fragments too weakly, to the slab and to each other. A star marks what is adsorbed. Energies are electronic, with no zero-point energy unless they say so. PET-MAD ran with D3 dispersion. The slab is Ti32Si64, with its lowest 40 atoms held, in a cell of 1.82 nm² by 30 Å, with a dipole correction. Its k-mesh is 2×2 shifted for structures and 2×2 shifted for energies, which are extrapolated from a Gaussian smearing of 0.2 eV. Each energy had a search for lower electronic states. rev-vdW-DF2's also tested for a magnet, and the other methods have spin only where it found one. In a bond or a structure the slab's atoms are marked (s) and the layer's (l), and z is from the slab's highest atom under the layer alone. Atoms count as bonded within 1.22 times the sum of their covalent radii plus 0.1 Å, and hollows of different stacking aren't told apart. Wavenumbers are with the slab held still, so by the reduced mass the stretch of a bond to one of its atoms is too low, by up to about half where that atom is much the lighter. The layer is held still too, so the stretch of a heavy atom's bond to one of its light atoms can be several times too low. The layer's copies are spectators, and whatever the equation names is added to them. Every structure has that same count, which stay whole on the slab but are arranged anew, and its energy is taken against the layer alone, as its own search arranged it, which needn't be the lowest way. What is added can squeeze the spectators into the rest of a small cell, which can cost more than on a wide face at this coverage. Only a metal atom that is added, bare or in a complex, may bond to spectators, and not if one of its ligands is their like. Any other bond to one counts as another species, and so as another step. Whether such a layer would form, or last at a process's temperature, isn't tested here.", "the_layer_alone_in_rev-vdW-DF2": {"copies_by_their_bonds": {"N to 1 Si and 1 Ti": 5, "N to 1 Si": 1}}, "known_errors": ["Against 9 binding energies of H, O and small molecules on Ru, Rh and Ir, derived from measurements, the mean absolute error was 0.33 eV (29% of the mean size) in rev-vdW-DF2, 0.49 (43%) in r²SCAN+rVV10, 0.33 (29%) in optB88-vdW and 0.29 (25%) in RPBE. In rev-vdW-DF2, all of them were too strong. RPBE's error is mostly that of NH₃ and two alkanes, which it binds too weakly or not at all. In rev-vdW-DF2, 7 differences between them of over 0.2 eV (0.61 on average) were 25% off, and 100% had the right sign. So rev-vdW-DF2 missed our pass mark (0.2 eV and 25%, with differences under 50% off and 85% right in sign). Trends between faces are barely tested. No measured case had a halogen, a precursor or a large ligand, or was on Mo or a compound.", "In all 26 whole reactions that were checked against tabulated enthalpies (of metal halides, carbonyls and RuO₄), all four methods put the way from the gaseous precursor to the film too far uphill, by a mean 1.6 to 1.9 eV a molecule (47% to 57% of the mean size). Their spread doesn't show this error, and how it's shared among the steps is unknown.", "That check is of clean faces. Among spectators only two values were checked, water's binding among O on Ru and CO's barrier to burning among O on Rh (with 0.44 of a layer, against the measured 0.5), and the mean absolute error was 0.18 eV (20% of the mean size) in rev-vdW-DF2, 0.33 (37%) in r²SCAN+rVV10, 0.18 (21%) in optB88-vdW and 0.27 (30%) in RPBE. These are too few for a pass.", "A lower arrangement may exist. A fragment that is no step's reactant has seldom had such a start.", "Of 161 random states and tops on covered faces, a search twice as long from another seed found one lower by over 0.1 eV for 29 (18%), by 1.12 eV at most, and only a higher one for 25. It found one for 1 of the 2 that had none.", "In 14 random cases with no spin in the narrower cells, VASP's r²SCAN+rVV10 gave the saddles' heights over their two ends within 0.008 eV of this program's on average (1.0% of their mean size), and 0.04 eV at worst."], "search": "The learned potential PET-MAD relaxed 56 starts, and then 32 changes to the lowest. The starts brought the free molecule down onto the layer or into a hole in it, or took its poses from the clean face, so a lower form may lie behind a barrier. Another learned potential relaxed the lowest again. DFT relaxed 4 of the proposed structures.", "reaction": "Ti(N(CH3)2)3Cp(g) → Ti(N(CH3)2)3(Cp)*", "its_energy_eV": {"covered": {"rev-vdW-DF2": -0.69, "r²SCAN+rVV10": -0.76, "optB88-vdW": -0.96, "RPBE": 0.44, "range": "1.40 eV, 196% of their mean size (0.27 eV without RPBE)", "signs": "differ, but only by RPBE's"}, "clean": {"rev-vdW-DF2": -1.24, "r²SCAN+rVV10": -1.36, "optB88-vdW": -1.38, "RPBE": 0.48}}, "rise_from_the_clean_face_eV": {"rev-vdW-DF2": 0.54, "r²SCAN+rVV10": 0.6, "optB88-vdW": 0.42, "RPBE": -0.04, "range": "0.64 eV, 160% of their mean size (0.18 eV without RPBE)", "signs": "differ, but only by RPBE's"}, "in_rev-vdW-DF2": {"bonded": "it lies clear of the slab", "bonded_on_the_clean_face": "N to 1 Si", "bonds_to_the_slab_Å": "none, and the nearest contact is 2.99 Å", "own_bonds_Å": {"Ti1–N6": 1.95, "C2–N6": 1.45, "N6–C7": 1.45, "Ti1–N15": 1.94, "C11–N15": 1.45, "N15–C16": 1.45, "Ti1–N24": 1.95, "C20–N24": 1.46, "N24–C25": 1.45, "Ti1–C29": 2.41, "Ti1–C31": 2.41, "C29–C31": 1.42, "Ti1–C33": 2.43, "C31–C33": 1.42, "Ti1–C35": 2.44, "C33–C35": 1.42, "Ti1–C37": 2.43, "C29–C37": 1.42, "C35–C37": 1.42}, "bader_charge_e": -0.03, "bader_charges_e": {"Ti1": 1.9, "C2": 0.35, "N6": -1.09, "C7": 0.34, "C11": 0.35, "N15": -1.09, "C16": 0.34, "C20": 0.33, "N24": -1.1, "C25": 0.34, "C29": -0.15, "C31": -0.14, "C33": -0.13, "C35": -0.15, "C37": -0.13}, "work_function_eV": {"the_layer_alone": 3.26, "with_it": 3.23}, "wavenumbers_cm-1": "12 31 34 38 43 50 56 73 80 100 105 118 128 132 155 193 202 206 212 219 227 237 240 247 260 262 294 330 335 340 371 384 401 545 550 562 602 607 778 781 790 833 835 878 884 944 947 959 1010 1017 1024 1033 1038 1054 1055 1058 1060 1063 1097 1106 1108 1121 1130 1135 1146 1215 1223 1226 1252 1361 1367 1371 1380 1380 1395 1403 1406 1419 1422 1424 1428 1429 1432 1433 1435 1436 1439 1441 1448 1452 1453 2828 2833 2839 2840 2843 2849 2862 2866 2866 2871 2875 2875 2987 3020 3025 3031 3033 3047 3109 3121 3129 3142 3149", "to_the_nearest_spectators_Å": ["H28–H(l) 2.24", "H26–H(l) 2.34", "H8–H(l) 2.50"], "structure_Å": "Ti1 0.00 0.00 5.46; C2 -0.70 2.92 6.04; H3 -1.66 2.48 6.33; H4 -0.32 3.49 6.92; H5 -0.89 3.67 5.24; N6 0.26 1.92 5.62; C7 1.55 2.55 5.37; H8 1.45 3.37 4.63; H9 1.96 3.00 6.29; H10 2.27 1.82 4.98; C11 0.62 0.32 8.43; H12 1.58 0.14 8.96; H13 -0.19 0.11 9.16; H14 0.57 1.38 8.15; N15 0.51 -0.52 7.26; C16 0.63 -1.93 7.60; H17 1.58 -2.13 8.13; H18 0.60 -2.56 6.70; H19 -0.19 -2.26 8.28; C20 2.83 -0.79 5.12; H21 2.76 -0.57 6.19; H22 3.24 -1.81 4.98; H23 3.58 -0.10 4.68; N24 1.54 -0.65 4.46; C25 1.67 -0.98 3.06; H26 2.20 -1.95 2.92; H27 0.70 -1.06 2.55; H28 2.26 -0.22 2.51; C29 -2.40 -0.16 5.71; H30 -2.84 0.25 6.61; C31 -1.90 -1.48 5.56; H32 -1.92 -2.26 6.33; C33 -1.37 -1.61 4.26; H34 -0.89 -2.49 3.84; C35 -1.53 -0.36 3.60; H36 -1.22 -0.13 2.58; C37 -2.17 0.53 4.50; H38 -2.41 1.57 4.29; H(l) 3.85 1.34 2.66; H(l) 1.21 -3.80 1.88; H(l) 1.26 2.97 2.17"}, "notes": ["Ti(N(CH3)2)3(Cp)* is bound differently on the clean face (N to 1 Si), so the two faces' values are of unlike states."], "run_times": ["a search for a fragment's layers with the learned potential PET-MAD (222 atoms): 10,465 s on 16 vCPUs (Intel Xeon).", "anneals by molecular dynamics, and relaxations with a learned potential, and not DFT (150 atoms): 163 s on one shared H100.", "relaxations with a learned potential, and not DFT, 2 runs (150 to 188 atoms): 2 to 3 s each on one shared H100.", "rev-vdW-DF2 relaxation of a slab in our DFT code, 8 runs (150 to 188 atoms): 126 to 976 s each on 16 vCPUs (AMD EPYC, Intel Xeon).", "rev-vdW-DF2 single point on a slab in our DFT code, with a search for lower electronic states, 4 runs (150 to 188 atoms): 87 to 370 s each on 16 vCPUs (AMD EPYC, Intel Xeon).", "a search for a fragment's poses with the learned potential PET-MAD (134 atoms): 1,696 s on 16 vCPUs (AMD EPYC).", "a search for a fragment's poses among spectators with the learned potential PET-MAD (188 atoms): 978 s on 16 vCPUs (AMD EPYC).", "r²SCAN+rVV10 single point on a slab in our DFT code, with a search for lower electronic states, 2 runs (150 to 188 atoms): 143 to 815 s each on 16 vCPUs (AMD EPYC, Intel Xeon).", "optB88-vdW single point on a slab in our DFT code, with a search for lower electronic states, 2 runs (150 to 188 atoms): 191 to 239 s each on 16 vCPUs (Intel Xeon).", "RPBE single point on a slab in our DFT code, with a search for lower electronic states, 2 runs (150 to 188 atoms): 43 to 101 s each on 16 vCPUs (AMD EPYC, Intel Xeon).", "rev-vdW-DF2 force constants of an adsorbate by finite differences in our DFT code, 7 runs (188 atoms): 947 to 2,242 s each on 16 vCPUs (AMD EPYC, Intel Xeon)."]}